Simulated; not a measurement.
{"formula": "C18H22NiO14", "space_group": "P-1", "property": "Bader charges", "method": {"name": "r²SCAN+rVV10, with Bader's analysis of the density", "program": "our DFT code", "known_error": "In our tests on over 100 crystals, our DFT code's and VASP's mean charges of an element differed by 0.01 e in the median, and by about 0.3 e at most, in perchlorates, where our DFT code's match a calculation with all the electrons."}, "notes": ["Sites are numbered by element in the order of the structure's list, and are given only where an element's atoms differ by 0.05 e or more.", "A Bader charge is not an oxidation state: in a salt it's usually smaller, and in an alloy it also counts how the atoms share the space.", "Our own script averages the atoms' charges, and gives any maximum of the density on a bond between two like atoms of a non-metal or metalloid to those atoms.", "The remaining notes are on the crystal's structure and ground state.", "Without a U, the gap in r²SCAN+rVV10 of a compound with moments on an open d shell can be several times too narrow.", "r²SCAN+rVV10 can choose the wrong magnetic order, or give one to a crystal that really has none."], "structure": {"cell": {"a": 4.856, "b": 5.507, "c": 18.181, "alpha": 98.91, "beta": 94.1, "gamma": 95.91}, "sites": [["Ni", "1a", 0, 0, 0], ["H", "2i", 0.0153, 0.6628, 0.7692], ["H", "2i", 0.1553, 0.6643, 0.8999], ["H", "2i", 0.1987, 0.6308, 0.5149], ["H", "2i", 0.2227, 0.352, 0.9545], ["H", "2i", 0.2729, 0.7781, 0.2499], ["H", "2i", 0.3736, 0.9018, 0.8999], ["H", "2i", 0.3667, 0.2997, 0.6835], ["H", "2i", 0.3643, 0.4056, 0.3343], ["H", "2i", 0.3744, 0.1236, 0.4275], ["H", "2i", 0.4486, 0.2863, 0.015], ["H", "2i", 0.4815, 0.606, 0.189], ["C", "2i", -0.0078, 0.2137, 0.2718], ["C", "2i", -0.0055, 0.7262, 0.432], ["C", "2i", 0.0016, 0.8972, 0.3767], ["C", "2i", 0.1754, 0.784, 0.1342], ["C", "2i", 0.2102, 0.1444, 0.6813], ["C", "2i", 0.2143, -0.0135, 0.7339], ["C", "2i", 0.2027, 0.2516, 0.3296], ["C", "2i", 0.2108, 0.0941, 0.3823], ["C", "2i", 0.3839, 0.7781, 0.1996], ["O", "2i", 0.0471, 0.3577, 0.8702], ["O", "2i", 0.2023, 0.4353, 0.5689], ["O", "2i", 0.2129, 0.7603, 0.4807], ["O", "2i", 0.2572, 0.8125, 0.931], ["O", "2i", 0.2402, 0.9291, 0.0894], ["O", "2i", 0.256, 0.3193, 0.0062], ["O", "2i", 0.4124, 0.0133, 0.7923]], "relaxed_in": "r²SCAN+rVV10", "starting_structure": "a measured one from the Crystallography Open Database"}, "values": {"mean_charges_e": {"Ni": 1.37, "H": 0.33, "C": 0.48, "O": -1.24}, "charges_of_unlike_sites_e": {"H1": 0.07, "H2": 0.65, "H3": 0.66, "H4": 0.64, "H5": 0.07, "H6": 0.64, "H7": 0.08, "H8": 0.06, "H9": 0.1, "H10": 0.63, "H11": 0.07, "C1": -0.02, "C2": 1.66, "C3": -0.02, "C4": 1.76, "C5": -0.01, "C6": 0.51, "C7": -0.01, "C8": -0.02, "C9": 0.46, "O1": -1.29, "O2": -1.25, "O3": -1.23, "O4": -1.24, "O5": -1.26, "O6": -1.23, "O7": -1.17}, "mean_basin_volumes_Å3": {"Ni": 8.8, "H": 4.1, "C": 8.7, "O": 15.5}}, "ground_state": {"method": "r²SCAN+rVV10", "program": "our DFT code", "energy_above_hull_meV_per_atom": 154, "magnetic_order": "antiferromagnetic"}, "notes_on_the_results": {"notes": ["The remaining notes are on the crystal's structure and ground state.", "Its volume ends 7% smaller than in the measured structure from which it began. The calculation leaves out thermal and zero-point expansion."]}, "run_times": {"this_property": ["Our DFT code, r²SCAN+rVV10 single point with Bader charges (110 atoms, 48 k-points, spin-polarised): 3.3 min on 16 vCPUs (Intel Xeon)."]}}